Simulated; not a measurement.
{"formula": "TaMoN", "space_group": "P4/nmm", "property": "orbital make-up of the electronic states", "method": {"name": "r²SCAN, with Löwdin's projections of the states", "program": "our DFT code", "known_error": "In our tests on 61 crystals, our DFT code and VASP agreed within 0.05 eV on a centre and 1 point on a share nine times in ten, but another choice of orbitals often changes a share by 10 to 60% of itself, and typically moves a centre by 0.1 eV, or by 0.3 for an early metal's d and 0.7 for a metal's p."}, "notes": ["Our DFT code projects the states on free atoms' orbitals, made orthogonal by Löwdin's method, and our own script averages over energy, so counts and shares are approximate.", "A shell's centre is the mean energy of the middle 80% of its filled states, over all its element's atoms, and its marks are the means around their 10% and 90% points. Its count includes its share of the bonds, so a formally empty shell has one too.", "What a shell has below the lowest energy that is counted, as in the 2s bands of N, O and F, is left out, so its count can be short.", "Energies are from the Fermi level, and states are counted down to −12 eV. A shell may have gaps between its marks, so its centre is a mean and needn't be a level. Weight in a distant band can pull a mark far out, and the centre too.", "Densities of states are of both spins, and are converged to about 5%, except beside narrow peaks and in dips. Those at the Fermi level are averaged over about 0.1 eV, so beside a steep edge they take in its tail.", "The rest of the states lies in shells that aren't named, such as most elements' outer s, or in no orbital, as between the atoms. Most metals' empty p shells aren't projected on, so their neighbours' counts and shares take in part of that weight.", "These states are calculated without spin–orbit coupling, which would split Ta 5d."], "values": {"filled_shells": {"Ta 5d": {"electrons_per_atom": 3.4, "centre_eV": -4.2, "lower_mark_eV": -7.7, "upper_mark_eV": -1.0}, "Mo 4d": {"electrons_per_atom": 5.1, "centre_eV": -2.84, "lower_mark_eV": -5.2, "upper_mark_eV": -1.0}, "N 2p": {"electrons_per_atom": 4.2, "centre_eV": -6.25, "lower_mark_eV": -8.2, "upper_mark_eV": -3.1}}, "states_at_the_fermi_level_per_eV_per_atom": 0.23, "mean_states_per_eV_per_atom_in_ranges_from_the_fermi_level": {"−1.5 to 0 eV": 0.41, "−0.3 to 0 eV": 0.22, "0 to 0.3 eV": 0.27, "0 to 1.5 eV": 0.35}, "shares_at_the_fermi_level_percent": {"Mo 4d": 44, "Ta 5d": 43, "N 2p": 7, "the rest": 6}, "states_at_the_fermi_level_per_eV_per_atom_of_its_element": {"Ta 5d": 0.31, "Mo 4d": 0.31, "N 2p": 0.048}}, "structure": {"origin_choice": 2, "cell": {"a": 3.077, "c": 7.814}, "sites": [["Ta", "2c", 0.25, 0.25, 0.1664], ["Mo", "2c", 0.25, 0.25, 0.597], ["N", "2c", 0.25, 0.25, 0.8768]], "relaxed_in": "r²SCAN", "starting_structure": "a measured one from the Crystallography Open Database"}, "ground_state": {"method": "r²SCAN", "program": "our DFT code", "energy_above_hull_meV_per_atom": 19, "magnetic_order": "none"}, "notes_on_the_results": {"notes": ["Within 1.5 eV of the Fermi level the density of states, per eV and atom and averaged over about 0.1 eV, is highest (0.66) at −1.35 eV. Within 1.5 eV of the Fermi level it is lowest (0.22) at −0.20 eV."]}, "run_times": {"this_property": ["Our DFT code, r²SCAN single point with density of states (6 atoms, 720 k-points, 3,969-point k-mesh for the density of states): 32 s on 4 vCPUs (AMD EPYC)."]}}